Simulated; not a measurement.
{"formula": "La2(CN2)3", "space_group": "C2/m", "property": "spin–orbit splittings at the band edges", "method": {"name": "r²SCAN with spin–orbit coupling", "program": "dft", "known_error": "In our tests on 11 semiconductors with no atom heavier than tellurium, r²SCAN's split-off energies were typically 5% under the measured ones (in Carrier and Wei, arXiv:cond-mat/0403409), while its gaps are usually too narrow, and its spin splittings have had only one test against measurement (Sakano et al., arXiv:1205.3005)."}, "notes": ["The bands, and so the gap, were made self-consistent with spin–orbit coupling, with no atom moved.", "The crystal has an inversion, which with time reversal keeps every level twofold, so no band's spins are split.", "Coordinates of k are in the reciprocal axes of the conventional cell.", "The remaining notes are on the crystal's structure and ground state.", "The gap in r²SCAN is typically 20 to 30% too narrow, by our tests."], "caution": "The crystal's structure or ground state is in some doubt; see the notes after the results.", "structure": {"cell": {"a": 15.159, "b": 4.085, "c": 5.368, "beta": 96.68}, "sites": [["La", "4i", 0.1352, 0, 0.5746], ["C", "2a", 0, 0, 0], ["C", "4i", 0.328, 0, 0.9052], ["N", "4i", 0.0103, 0, 0.2297], ["N", "4i", 0.3114, 0, 0.6735], ["N", "4i", 0.3415, 0, 0.1324]], "relaxed_in": "r²SCAN", "starting_structure": "a calculated one, made by putting other elements into a structure from the Materials Project or the Crystallography Open Database and relaxing it with the learned potential PET-OMat"}, "values": {"r²SCAN_gap_without_the_coupling_eV": 3.05, "r²SCAN_gap_with_the_coupling_eV": 3.05, "valence_top_at": "zone-boundary point k = (1, 0, 0)", "conduction_bottom_at": "near k = (1, 0.33, 0)", "valence_spin_splitting_meV": 0, "valence_spin_splitting_coefficient_α_eV_Å": 0, "conduction_spin_splitting_meV": 0, "conduction_spin_splitting_coefficient_α_eV_Å": 0}, "ground_state": {"method": "r²SCAN", "program": "dft", "energy_above_hull_meV_per_atom": 0, "magnetic_order": "none"}, "notes_on_the_results": {"notes": ["Without the coupling, neither edge is a threefold level that lies clear of the other bands, so no split-off energy is given.", "The remaining notes are on the crystal's structure and ground state.", "Learned potentials relaxed some other structures of this formula and put them higher, and DFT didn't calculate them, so one may still be lower."]}, "run_times": {"this_property": ["r²SCAN+SOC single point with band energies (11 atoms, 64 k-points, with a search for the band edges over many further k-points): 10 s on 16 vCPUs (AMD EPYC)."]}}